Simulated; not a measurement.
{"formula": "C11H14O8", "space_group": "P2_1", "property": "spin–orbit splittings at the band edges", "method": {"name": "r²SCAN with spin–orbit coupling", "program": "dft", "known_error": "In our tests on 11 semiconductors with no atom heavier than tellurium, r²SCAN's split-off energies were typically 5% under the measured ones (in Carrier and Wei, arXiv:cond-mat/0403409), while its gaps are usually too narrow, and its spin splittings have had only one test against measurement (Sakano et al., arXiv:1205.3005)."}, "notes": ["The bands, and so the gap, were made self-consistent with spin–orbit coupling, with no atom moved.", "Coordinates of k are in the reciprocal axes of the conventional cell.", "The remaining notes are on the crystal's structure and ground state.", "In a crystal of molecules, the gap in r²SCAN+rVV10 was typically 35 to 45% narrower than by G₀W₀ in our tests."], "structure": {"cell": {"a": 7.855, "b": 9.958, "c": 7.934, "beta": 100.14}, "sites": [["C", "2a", 0.0206, 0, 0.1036], ["C", "2a", 0.0403, 0.2703, 0.5152], ["C", "2a", 0.1651, 0.7663, 0.3013], ["C", "2a", 0.2247, 0.3929, 0.0496], ["C", "2a", 0.2163, 0.9905, 0.1491], ["C", "2a", 0.2873, 0.8531, 0.2171], ["C", "2a", 0.2967, 0.0073, 0.9859], ["C", "2a", 0.3396, 0.7847, 0.0627], ["C", "2a", 0.4256, 0.053, 0.5622], ["C", "2a", 0.4081, 0.5945, 0.6782], ["C", "2a", 0.4348, 0.032, 0.3763], ["H", "2a", 0.0235, 0.6948, 0.573], ["H", "2a", 0.0972, 0.3476, 0.4459], ["H", "2a", 0.1369, 0.2233, 0.6127], ["H", "2a", 0.2495, 0.3081, 0.1364], ["H", "2a", 0.2707, 0.4867, 0.1114], ["H", "2a", 0.2366, 0.7215, -0.0044], ["H", "2a", 0.2816, 0.3752, 0.9361], ["H", "2a", 0.3095, 0.0063, 0.5924], ["H", "2a", 0.2906, 0.5509, 0.605], ["H", "2a", 0.4242, 0.1601, 0.5904], ["H", "2a", 0.4077, 0.577, 0.8137], ["H", "2a", 0.407, 0.7026, 0.6547], ["H", "2a", 0.4596, 0.7286, 0.0967], ["H", "2a", 0.4608, 0.5088, 0.3586], ["O", "2a", 0.0382, 0.3992, 1.0001], ["O", "2a", 0.0649, 0.5858, 0.8448], ["O", "2a", 0.0845, 0.8403, 0.4022], ["O", "2a", 0.1473, 0.6466, 0.2792], ["O", "2a", 0.2785, 0.0839, 0.2753], ["O", "2a", 0.2995, 0.1092, 0.9056], ["O", "2a", 0.3698, 0.8924, 0.9478], ["O", "2a", 0.4342, 0.8894, 0.3393]], "relaxed_in": "r²SCAN+rVV10", "starting_structure": "a measured one from the Crystallography Open Database"}, "values": {"r²SCAN_gap_without_the_coupling_eV": 4.53, "r²SCAN_gap_with_the_coupling_eV": 4.53, "valence_top_at": "zone-boundary point k = (0.5, 0, −0.5)", "conduction_bottom_at": "zone-boundary point k = (0.5, 0, 0)", "valence_spin_splitting_meV": 0, "valence_spin_splitting_coefficient_α_eV_Å": "under 0.05", "conduction_spin_splitting_meV": 0, "conduction_spin_splitting_coefficient_α_eV_Å": "under 0.05"}, "ground_state": {"method": "r²SCAN+rVV10", "program": "dft", "energy_above_hull_meV_per_atom": 244, "magnetic_order": "none"}, "notes_on_the_results": {"notes": ["Without the coupling, neither edge is a threefold level that lies clear of the other bands, so no split-off energy is given.", "Spins at the valence edge: the band's two branches lie within 1 meV of each other. Near the zone-boundary point k = (0.5, 0, −0.5) they have no splitting that is linear in k, or one with a coefficient under 0.05 eV Å.", "Spins at the conduction edge: the band's two branches lie within 1 meV of each other. Near the zone-boundary point k = (0.5, 0, 0) they have no splitting that is linear in k, or one with a coefficient under 0.05 eV Å.", "The remaining notes are on the crystal's structure and ground state.", "Its volume ends 6% smaller than in the measured structure from which it began. The calculation leaves out thermal and zero-point expansion."]}, "run_times": {"this_property": ["r²SCAN single point, 2 runs (66 atoms): 10 s (16 k-points) and 20 s (60 k-points) on 16 vCPUs (AMD EPYC).", "r²SCAN single point with band energies, 3 runs (66 atoms, 16 k-points): from 14 s (bands at 10 k-points) to 40 s (bands at 55 k-points) on 16 vCPUs (AMD EPYC), summing to 76 s.", "r²SCAN+SOC single point with band energies (66 atoms, 16 k-points, with a search for the band edges over many further k-points): 2.2 min on 16 vCPUs (AMD EPYC).", "Together these used 63 vCPU-minutes."]}}